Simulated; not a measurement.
{"formula": "CuF", "space_group": "F-43m", "property": "a structure, formation energy and energy above competing phases from up to four learned potentials", "method": {"name": "a look by learned potentials, starting from the crystal as relaxed in r²SCAN", "program": "UPET 0.3.1; MACE 0.3.16; ASE 3.30", "run_in": "the learned potential PET-MAD", "as_run": ["Learned potentials relaxed the crystal again, with its symmetry kept, so the structure and all values here come from their relaxations and not from DFT's. They give no moments and no gap. This is PET-MAD's structure."], "in_general": "Up to four learned potentials, and not DFT, relax the crystal, its elements and its likeliest competing phases: PET-MAD 1.6 and PET-OMATPES, which learned r²SCAN, and PET-OMat and MACE-MPA-0, which learned PBE. The first that suits it gives the values. None has dispersion or tells magnetic orders apart. For nine in ten dense, nonmagnetic crystals, volume was within 1% of r²SCAN's, and energy above competing phases within 25 meV per atom. ASE relaxes each structure, and our own scripts compare their energies. A gas is taken as a solid, with a fixed correction to r²SCAN's gas in the potentials that learned that functional.", "caveats": ["This zinc-blende CuF rests on an early report, and its existence is doubted."]}, "notes": ["potential | learned from | space group | volume (Å³ per atom) | formation energy (eV per atom) | height above the lowest mixture (meV per atom)", "Fixed settings of the potentials' relaxations of a crystal and its competing phases, unless a run says otherwise: BFGS moves the atoms and the cell together, in steps of up to 0.15 Å, until the forces are under 0.003 eV/Å or ten energies in a row lie within 0.04 meV per atom. It stops after 300 steps, or fewer in a cell of over 20 atoms, and has then settled only if its energy moved by under 2 meV per atom in the last fifth of those steps."], "structure": {"cell": {"a": 4.78}, "sites": [["Cu", "4a", 0, 0, 0], ["F", "4c", 0.25, 0.25, 0.25]], "relaxed_in": "r²SCAN", "starting_structure": "a calculated one from the Materials Project"}, "values": {"volume_in_a_learned_potential_at_its_own_relaxed_structure_in_Å³_per_atom": 13.59, "formation_energy_in_a_learned_potential_at_its_own_relaxed_structures_in_eV_per_atom": -0.941, "energy_above_competing_phases_in_a_learned_potential_at_its_own_relaxed_structures_in_meV_per_atom": 335}, "notes_on_the_results": {"notes": ["Learned potentials relaxed the crystal again, with its symmetry kept, so the structure and all values here come from their relaxations and not from DFT's. They give no moments and no gap. This is PET-MAD's structure.", "Relaxed CuF: space group F-43m, 2 atoms in the primitive cell, 13.59 Å³ per atom, 5.04 g/cm³", "{\"group\": \"F-43m\", \"cell\": {\"a\": 4.773}, \"sites\": [[\"Cu\", \"4a\", 0, 0, 0], [\"F\", \"4c\", 0.25, 0.25, 0.25]]}", "Neighbours: Cu has 4 F at 2.07 Å [CuF₄ tetrahedron]. F has 4 Cu at 2.07 Å. The shortest Cu–Cu distance is 3.38 Å.", "PET-MAD | r²SCAN | F-43m | 13.59 | −0.941 | 335", "PET-OMATPES | r²SCAN | F-43m | 13.59 | −0.937 | 442", "PET-OMat | PBE | F-43m | 14.28 | −0.779 | 354", "MACE-MPA-0 | PBE | F-43m | 13.84 | −0.781 | 331", "Each potential's energies are on its own scale. It relaxed the elements too, and the listed phases that were likeliest to compete: 2 compounds of other formulas. In PET-MAD the energy above these competing phases is 335 meV per atom, which is the height above the mixture.", "In each potential, the lowest mixture is 75% CuF₂ (from the Materials Project, space group P2_1/c) and 25% elemental Cu (space group Fm-3m), by atoms.", "The two that learned r²SCAN differ by over 40 meV per atom in a height, although their atoms are arranged alike, so at least one of them is far off here.", "Relaxing the crystal took 2 steps in PET-MAD, 0 steps in PET-OMATPES (from PET-MAD's result), 3 steps in PET-OMat and 2 steps in MACE-MPA-0."]}, "run_times": {"this_calculation": ["The learned potentials MACE-MPA-0, PET-MAD, PET-OMat and PET-OMATPES, relaxation in each, 7 runs: from 11 s (2 atoms) to 32 s (12 atoms) on 4 vCPUs, summing to 2.9 min."]}}